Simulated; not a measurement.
{"formula": "CsKZrS3", "space_group": "C2/c", "property": "point defect", "of": {"defect": "K on Zr's site"}, "method": {"name": "HSE06 supercell at one k-point, with the atoms held where r²SCAN+rVV10 left them after a search in PBEsol, and corrected for its size", "program": "VASP 6.6.1, with our DFT code for the band gap and the permittivities, and pydefect 0.10.1 for the correction"}, "notes": ["Charges from +3 to −3 were calculated, in a supercell of 48 atoms whose images lie 11.3 Å apart. There, at one mean-value k-point, away from Γ, VASP relaxed 26 defect structures with PBEsol, and then, with r²SCAN+rVV10, the best at each charge that the defect held. A relaxation stops, often at its first step in the second functional, once it is predicted to gain under 4 meV more in the first or 8 meV in the second, and that gain is counted. One that runs out of steps may have up to 50 meV left. The size correction (after Kumagai and Oba) uses a static permittivity of 7.5 to 14.9 by axis.", "The remaining notes are on the crystal's structure and ground state.", "The gap in r²SCAN+rVV10 is typically 20 to 30% too narrow, by our tests."], "caution": "Some of these results are doubtful; see the notes after them.", "structure": {"cell": {"a": 7.427, "b": 14.812, "c": 6.937, "beta": 102.75}, "sites": [["Cs", "4e", 0, 0.2561, 0.25], ["K", "4e", 0, 0.5879, 0.25], ["Zr", "4e", 0, 0.9522, 0.25], ["S", "4e", 0, 0.792, 0.25], ["S", "8f", 0.2179, 0.0408, 0.5029]], "relaxed_in": "r²SCAN+rVV10", "starting_structure": "a calculated one from the Alexandria database"}, "values": {"host_band_gap_eV": 3.0, "stable_charges": null, "transition_levels": [{"charges": "+3/+1", "above_valence_band_eV": 0.93, "below_conduction_band_eV": 2.07}, {"charges": "+1/-1", "above_valence_band_eV": 1.4, "below_conduction_band_eV": 1.6}, {"charges": "-1/-3", "above_valence_band_eV": null, "below_conduction_band_eV": null}]}, "ground_state": {"method": "r²SCAN+rVV10", "program": "our DFT code", "energy_above_hull_meV_per_atom": 22, "magnetic_order": "none"}, "notes_on_the_results": {"notes": ["VASP then ran HSE06 on seven of the defect's structures and on the perfect cell, with the atoms held. Those are the states that were stable in r²SCAN or might become so, and the hybrid hasn't tested any other charge. The valence-band top is the perfect cell's highest level, moved by r²SCAN's step from its k-point to the true top, and the gap of 3.0 eV is HSE06's by our DFT code.", "The study in r²SCAN has these doubts. At a charge of −3, but for the move of the conduction-band bottom to HSE06's, electrons are bound hardly more deeply than in the perfect crystal, if at all, and may lie on the host. So that charge isn't counted. Whether a charge more negative than −1 is stable isn't known, since that turns on an energy that this method can't give. The hybrid ran only on its structures, so a level beside a charge of −3 isn't settled here either.", "As the Fermi level rises through the gap, the defect's charge seems to go from +3 to +1, then −1, then −3. (+3/+1) lies 0.93 eV above the valence-band top and 2.07 eV below the conduction-band bottom. It takes more than one electron at once (negative U), and there the charge +2 lies 0.27 eV higher. (+1/−1) lies 1.40 eV above the valence-band top and 1.60 eV below the conduction-band bottom. It takes more than one electron at once (negative U), and there the charge 0 lies 0.29 eV higher. (−1/−3) isn't settled, and came out 2.52 eV above the valence-band top and 0.48 eV below the conduction-band bottom. It takes more than one electron at once (negative U), and there the charge −2 lies 0.65 eV higher.", "Counting from the valence-band top, the study from r²SCAN+rVV10's energies, in the same gap, has (+3/+1) at 0.78 eV; (+1/−1) at 1.25 eV; (−1/−3) at 2.37 eV. Not all of that study's levels are settled.", "At a charge of −3, it has 5 S at 2.88 to 3.04 Å, where Zr had 5 S at 2.37 to 2.61 Å. At a charge of −1, it has 4 S at 2.91 to 3.09 Å, where Zr had 5 S at 2.37 to 2.61 Å (of which 1 S is now 4.31 Å away), and lies 0.6 Å off the site, and one S atom has moved 3.3 Å away from the defect's site, and two S have formed a bond of 2.10 Å. At a charge of +1, it has 4 S at 2.88 to 3.44 Å, where Zr had 5 S at 2.37 to 2.61 Å (of which 1 S is now 4.26 Å away), and lies 0.5 Å off the site, and one S atom has moved 3.3 Å away from the defect's site, and two S have formed a bond of 2.10 Å. At a charge of +3, it has 3 S at 2.90 to 3.37 Å, where Zr had 5 S at 2.37 to 2.61 Å (of which 2 S are now 3.67 to 3.90 Å away), and lies 1.0 Å off the site, and one S atom has moved 3.2 Å away from the defect's site, and two S have formed a bond of 2.10 Å.", "At a charge of +1 at least one starting structure didn't settle, or rearranged the whole cell, and is left out.", "This K has no valence electron left to give once the defect's charge is −3, so at −1, +1 and +3 the further holes are on the host's atoms. Only the nearest neighbours are listed, so longer bonds may be left out.", "HSE06 often makes so wide a gap too narrow, by a few tenths of an eV or, in the widest, by over 2 eV, so levels may lie further from one edge or both than is given, and one just inside the true gap may be missed."], "on_the_method": {"known_error": "This sort of defect wasn't checked systematically, but donors' levels deeper than 0.1 eV were 0.3 eV from measured ones on average, and anion vacancies' 0.5 eV."}}, "run_times": {"this_property": ["Our DFT code, r²SCAN single point, 2 runs (12 atoms): 10 s (24 k-points) and 27 s (120 k-points) on 4 vCPUs (Intel Xeon).", "Our DFT code, r²SCAN single point with band energies (12 atoms, 24 k-points, bands at 82 k-points): 7 s on 16 vCPUs (AMD EPYC).", "Our DFT code, r²SCAN single point with band energies, 2 runs (12 atoms): 17 s (60 k-points, bands at 4 k-points) and 24 s (24 k-points, bands at 40 k-points) on 4 vCPUs (Intel Xeon).", "Our DFT code, HSE06 single point with band energies (12 atoms, 24 k-points, bands at 2 k-points): 57 s on 16 vCPUs (AMD EPYC).", "Our DFT code, r²SCAN DFPT Γ-point phonons, permittivity and Born charges with their ground state (12 atoms, 45 k-points, further k-points of its own for the field's response): 44 s on 16 vCPUs (AMD EPYC).", "pydefect, finite-size charge corrections, 35 runs: 1 to 4 s each on 4 vCPUs, summing to 83 s.", "Its runs, timed or not, include those on the perfect crystal, and the semilocal search for the defect's structures."]}}